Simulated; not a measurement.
{"step": "O–H → H on another O, sought towards the channel's middle, in a cell of charge +1", "site": "one of the stack's own O atoms", "place": "6.4 Å into the amorphous InGaZnO₄ from interface 2, amorphous InGaZnO₄ over amorphous SiO₂", "stack": "amorphous SiO₂ on amorphous InGaZnO₄ (model 2)", "series": ["a proton's hop in amorphous InGaZnO₄, towards the channel's middle, in a stack of amorphous SiO₂ on amorphous InGaZnO₄ (model 2), by its depth at interface 2, amorphous InGaZnO₄ over amorphous SiO₂"], "model": "The clean cell has 245 atoms and is 11.0 × 11.0 Å in the plane. It repeats 14 Å of amorphous InGaZnO₄ and 13 Å of amorphous SiO₂, with no vacuum. The periodic stack has 14 Å of amorphous InGaZnO₄ and 13 Å of amorphous SiO₂, with two abrupt interfaces and no hydrogen. Both glasses were melted and quenched together, with walls to keep their cations from mixing, on the learned potential NEP89, and then annealed on the learned potential PET-MAD, while a restraint kept the layers from polarising along the normal. This one was chosen from 8 that r²SCAN relaxed, by their energies, gaps, built-in fields and odd coordinations. r²SCAN aged it by keeping whichever of 280 local disturbances lowered it, and relaxed its atoms and its period at a fixed area. It is one model of many possible local structures.", "method": "Plane-wave PAW DFT in our DFT code, with waves that fade out about a cutoff of 510 eV and end at 561, the one k-point (¼, ¼, ¼) and 0.01 eV of Gaussian smearing. A model of springs sketched routes for this step, with its possible partners and the sides from which they meet. A learned potential followed those, and proposed 3 routes. The meta-GGA r²SCAN took a single point at each one's top, and relaxed the ends of each, with all atoms free in a fixed lattice. It ran a climbing-image nudged elastic band of five inner images on 3 of them, and the one with about the lowest top is given, with a preference for the named bonds and for low ends. The screened hybrid HSE06 then relaxed that route's ends and band again. The values in the double range-separated hybrid HISS are single points on HSE06's structures. A charge's periodic images are removed by this study's own solution of Komsa and Pasquarello's model for layered dielectrics. In each structure that model's Gaussian charge was moved across the layers by its fitted dipole over that charge, and by 4 Å at most. The dipole was fitted again there, and that correction is the one used unless it gave a lower energy. A band edge is the bulk's in the same functional, lined up by the potential in its layer. Every functional's start, top and end were solved with a search for lower electronic states. This is one step at one site of one model, and another mechanism can be lower. The energies have no vibrations, tunnelling or temperature.", "known_errors": "Against 10 measured activation energies of H₂'s reaction with dangling bonds and of the H's loss, with zero-point terms, HSE06 was 0.35 eV off on average (16% of their size). That missed our marks, but beat predicting no change between like cases. The others' mean misses were: HISS 0.36 eV (17%), r²SCAN 0.39 eV (18%). At the Si and Ge of a channel, its barriers counted from H₂ in the gas were on average 0.33 eV too low (21%), and its energies to free an H atom 0.48 eV too high (18%). Some of the measured barriers count from H₂ dissolved in the oxide, which could move that first error by 0.1 eV (6%) either way. Those are all in Si, SiGe, SiC or SiO₂, and no other material's, passivant's or step's energy was checked. In 162 cases drawn at random, a wider search from another seed found a top over 0.1 eV lower in r²SCAN for 11, by up to 1.05 eV (65% of its barrier). In 124 cases, VASP's r²SCAN barrier on the same structures differed by 0.01 eV on average (0.9%).", "notes": ["In HSE06 and r²SCAN an atom over 5 Å away moves by over 0.4 Å between the ends, so the energies may include a change in the stack itself.", "In r²SCAN another route's end, with the products placed otherwise, lies 0.11 eV under this one's, so the barrier from there is that much higher.", "The two paths differ in whether In27–O63 and Zn59–O109 change, so some of the functionals' spread may come from that."], "conventions": "The reaction energy is the end's less the start's. Each is this route's own local minimum, with the reactants or the products side by side, and their lowest form can lie well under it. Atoms keep their numbers in the clean stack, but for added ones and the site's own H, which follow those, and z runs across the layers. Each near atom is given in one periodic image, so a bond may cross the cell's edge. An IAO charge is an atom's charge in our DFT code's intrinsic atomic orbitals. This thin cell's gap is wider than the bulk's, so it can hold a carrier on atoms that it would leave in a thick layer.", "bonds_in_HSE06": {"broken": ["Zn45–O63", "Zn48–O107", "Zn60–O105", "O65–H246"], "formed": ["In27–O63", "In32–O105", "Zn60–O65", "O107–H246"]}, "barrier_eV": {"HSE06": 0.11, "HISS": 0.19, "r²SCAN": 0.09}, "reverse_barrier_eV": {"HSE06": 0.68, "HISS": 0.77, "r²SCAN": 0.58}, "reaction_energy_eV": {"HSE06": -0.56, "HISS": -0.58, "r²SCAN": -0.5}, "agreement_of_the_functionals": {"spread_of_the_barrier": "0.10 eV, or 91% of HSE06's barrier", "all_give_the_reaction_energy_one_sign": true}, "paths": {"HSE06": {"distance_along_it_angstrom": [0.0, 0.76, 1.46, 2.17, 2.94, 3.78, 4.58], "uncorrected_energy_eV": [0.0, 0.1, -0.1, -0.02, -0.29, -0.52, -0.55], "lengths_angstrom": {"In27–O63": [2.78, 2.77, 2.76, 2.77, 2.73, 2.61, 2.43], "In32–O105": [3.22, 3.04, 3.02, 3.04, 2.96, 2.81, 2.41], "Zn45–O63": [2.21, 2.23, 2.25, 2.25, 2.27, 2.4, 2.71], "Zn48–O107": [2.07, 2.23, 2.27, 2.2, 2.2, 2.31, 2.39], "Zn60–O65": [3.0, 2.93, 2.97, 2.66, 2.06, 1.98, 1.97], "Zn60–O105": [1.99, 1.99, 2.01, 2.19, 2.83, 3.09, 3.2], "O65–H246": [1.0, 1.18, 1.77, 2.24, 2.61, 3.24, 3.32], "O107–H246": [1.71, 1.27, 0.99, 0.97, 0.97, 0.99, 1.0]}}, "r²SCAN": {"distance_along_it_angstrom": [0.0, 0.95, 1.52, 2.24, 2.98, 3.78, 4.5], "uncorrected_energy_eV": [0.0, 0.08, -0.09, -0.01, -0.26, -0.44, -0.49], "lengths_angstrom": {"In32–O105": [3.21, 2.99, 2.94, 2.94, 2.86, 2.72, 2.48], "Zn45–O63": [2.24, 2.25, 2.28, 2.27, 2.28, 2.36, 2.57], "Zn48–O107": [2.06, 2.21, 2.28, 2.22, 2.19, 2.28, 2.37], "Zn59–O109": [2.63, 2.28, 2.18, 2.2, 2.22, 2.2, 2.2], "Zn60–O65": [3.0, 2.92, 2.95, 2.53, 2.04, 1.97, 1.97], "Zn60–O105": [1.99, 1.99, 2.0, 2.23, 2.81, 3.05, 3.15], "O65–H246": [1.01, 1.18, 1.64, 1.99, 2.44, 3.09, 3.28], "O107–H246": [1.67, 1.27, 1.01, 0.97, 0.97, 0.99, 1.0]}}}, "hydrogen's_vibrations_in_r²SCAN": {"moving_atoms_with_all_others_held": ["H246"], "harmonic_modes_per_cm": {"start": [1074, 1156, 2796], "top": ["526i", 1329, 1485], "end": [954, 1278, 2834]}, "zero_point_energy_to_add_eV": {"barrier": {"H": -0.137, "D": -0.097}, "reverse_barrier": {"H": -0.14, "D": -0.099}, "reaction_energy": {"H": 0.003, "D": 0.002}}}, "rates": {"about": "Estimates as (kT/h) exp(−barrier/kT), with any zero-point term above, and with no entropy or tunnelling. They are for atoms that already lie as at that end, so the supply of a reactant isn't in them. A barrier under 0.15 eV has none, nor has a path with no top between its ends, or an end that is held or that lies over a dip. The isotope ratio is from the harmonic partition functions of the modes above. An error of 0.1 eV is a factor of 18 at 125 °C, and of 6 at 400 °C.", "reverse at 125 °C": {"log10_per_second": {"HSE06": 6.1, "HISS": 4.9, "r²SCAN": 7.3}, "spread_in_decades": 2.4, "rate_over_that_with_D_for_every_moving_H": 3.4}, "reverse at 400 °C": {"log10_per_second": {"HSE06": 9.1, "HISS": 8.4, "r²SCAN": 9.9}, "spread_in_decades": 1.5, "rate_over_that_with_D_for_every_moving_H": 2.2}}, "electrons_in_HSE06": {"gap of amorphous InGaZnO₄, eV": 2.62, "start": {"iao_charges": {"H246": 0.37, "O65": -0.71, "O107": -1.07}, "localised orbitals over the valence edge of amorphous InGaZnO₄": [{"eV": -0.16, "spin": "both", "filling": 1.0, "largest_shares": {"O107": 0.25, "O89": 0.12, "O96": 0.08, "O105": 0.06}}]}, "top": {"iao_charges": {"H246": 0.35, "O65": -0.75, "O107": -0.99}}, "end": {"iao_charges": {"H246": 0.35, "O65": -0.91, "O107": -0.91}}}, "ends_in_HSE06": {"start": [{"atom": "H246", "bonds_angstrom": {"O65": 1.0}}, {"atom": "O65", "bonds_angstrom": {"H246": 1.0, "Ga3": 2.002, "Ga10": 2.023, "In38": 2.263}, "bond_angles_degrees": [89.4, 96.0, 102.8, 103.3, 114.6, 139.5]}, {"atom": "O107", "bonds_angstrom": {"Ga19": 1.819, "Zn60": 1.909, "Zn48": 2.07}, "bond_angles_degrees": [90.5, 112.3, 135.7]}], "end": [{"atom": "H246", "bonds_angstrom": {"O107": 1.001}}, {"atom": "O65", "bonds_angstrom": {"Ga10": 1.928, "Ga3": 1.931, "Zn60": 1.974, "In38": 2.183}, "bond_angles_degrees": [92.6, 94.0, 96.9, 106.8, 124.7, 146.3]}, {"atom": "O107", "bonds_angstrom": {"H246": 1.001, "Ga19": 1.869, "Zn60": 1.927}, "bond_angles_degrees": [101.4, 107.1, 133.9]}]}, "near_atoms_in_HSE06_angstrom": {"start": {"H246": [0.19, -0.04, -0.22], "O65": [0.78, 0.28, -0.97], "O107": [-0.79, -0.51, 1.09], "Zn60": [-0.01, -2.17, 0.57], "O127": [1.15, 1.35, 1.59], "Ga3": [1.64, 1.91, -0.18], "Ga10": [-0.51, 1.28, -2.17], "Ga19": [-0.46, 0.75, 2.37], "O96": [1.9, -1.7, 0.71], "O66": [-1.69, -0.16, -2.02], "In38": [2.81, -0.71, -1.07], "O133": [0.5, 2.77, -1.36], "Zn48": [-2.62, -1.44, 1.37], "O238": [0.12, -3.17, -1.23], "O89": [-3.49, 0.13, 0.4], "O202": [-2.02, 1.8, 2.32], "O109": [3.41, 1.36, -0.47], "O105": [-1.65, -3.23, 0.97], "Ga13": [-3.42, -0.28, -1.39], "Ga15": [-3.13, 1.94, 0.82], "O126": [-2.24, -1.24, 3.34], "O231": [0.56, 1.16, -3.82], "O84": [2.92, 0.13, -3.08], "In27": [-1.81, -3.93, -1.07], "O63": [-3.88, -2.08, -1.31], "In32": [-1.19, -2.83, 4.13], "Zn45": [-4.23, -3.03, -3.27]}, "top, those over 0.1 Å from the start": {"H246": [0.0, 0.0, 0.0], "O65": [0.72, 0.32, -0.88], "O107": [-0.73, -0.4, 0.95], "O126": [-2.15, -1.09, 3.22], "In32": [-1.16, -2.74, 3.97]}, "end, those over 0.1 Å from the start": {"H246": [-1.74, 0.03, 0.73], "O65": [0.96, 0.37, -1.18], "O107": [-0.91, -0.37, 1.12], "Zn60": [0.06, -1.17, -0.34], "Ga10": [-0.38, 1.3, -2.21], "Ga19": [-0.47, 0.89, 2.42], "O96": [1.9, -1.54, 0.57], "O66": [-1.56, -0.19, -1.94], "In38": [2.9, -0.63, -1.19], "Zn48": [-2.93, -1.61, 1.4], "O238": [-0.04, -2.92, -1.17], "O89": [-3.24, 0.26, 0.44], "O202": [-1.98, 1.95, 2.32], "O105": [-1.78, -3.23, 1.29], "Ga13": [-3.33, -0.23, -1.33], "Ga15": [-3.18, 2.14, 0.87], "O126": [-2.35, -1.11, 3.24], "O231": [0.64, 1.22, -3.9], "O84": [3.05, 0.16, -3.18], "In27": [-1.9, -3.74, -0.9], "O63": [-3.65, -2.05, -0.98], "In32": [-1.15, -2.74, 3.56], "Zn45": [-4.23, -3.13, -3.39]}}, "other_routes_in_r²SCAN": ["Its top lies 0.41 eV over the given one's.", "Its top lies 0.38 eV over the given one's."], "run_times": ["r²SCAN relaxation in our DFT code (245 atoms): 64 s on 16 vCPUs (AMD EPYC).", "r²SCAN single point with a search for lower states in our DFT code, 4 runs (245 to 246 atoms): 119 to 254 s each on 16 vCPUs (AMD EPYC, Intel Xeon).", "sketches of the reaction's routes from a model of springs: 7 s on 2 vCPUs (AMD EPYC).", "searches for saddles and their ends with a learned potential, and not DFT (246 atoms): 21 s on one shared H100.", "r²SCAN single point in our DFT code, 3 runs (246 atoms): 46 to 70 s each on 16 vCPUs (AMD EPYC).", "r²SCAN relaxation of a reaction's end in our DFT code, 6 runs (246 atoms): 118 to 315 s each on 16 vCPUs (AMD EPYC, Intel Xeon).", "r²SCAN elastic band in our DFT code, 3 runs (246 atoms): 780 to 1,490 s each on 16 vCPUs (AMD EPYC, Intel Xeon).", "HSE06 relaxation in our DFT code (245 atoms): 499 s on 16 vCPUs (AMD EPYC).", "HSE06 single point with a search for lower states in our DFT code, 4 runs (245 to 246 atoms): 34 to 39 s each on one H200.", "HSE06 relaxation of a reaction's end in our DFT code (246 atoms): 20 s on one H100.", "HSE06 relaxation of a reaction's end in our DFT code (246 atoms): 17 s on one H200.", "HSE06 elastic band in our DFT code (246 atoms): 95 s on one H100.", "HISS single point with a search for lower states in our DFT code, 4 runs (245 to 246 atoms): 61 to 68 s each on one H200.", "r²SCAN displacements of hydrogen in our DFT code, 3 runs (246 atoms): 196 to 330 s each on 16 vCPUs (AMD EPYC, Intel Xeon)."]}